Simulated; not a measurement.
{"material": "amorphous Si₇₂La₂₈ oxynitride with 69% N", "nominal_atomic_percent": {"La": 11.75, "N": 40.04, "O": 17.99, "Si": 30.22}, "how_its_cells_were_made": "The learned potential PET-MAD-S 1.6 cooled 6 melts of about 100 atoms (starting temperature 3700 to 4200 K) at 81 to 92 K/ps, with its pressure corrected to DFT's, to 45% of their starting temperature, and then to 300 K in a few ps. VASP, in r²SCAN+rVV10 without spin, then relaxed each glass's atoms and volume at 0 K. Springs kept the hot anions from pairing. So fast a quench leaves more disorder than a real glass has, and the composition may really crystallise or unmix.", "cell": "Number 4 of 6. One cell's values scatter about the glass's.", "atoms_in_the_cell": {"La": 12, "N": 40, "O": 18, "Si": 30}, "structure": {"method": "A learned potential's quench, last relaxed in r²SCAN+rVV10 by our DFT code.", "cubic_cell_side_angstrom": 11.07, "positions_angstrom": {"La": [[1.6, 6.26, 6.03], [9.12, 5.75, 0.56], [9.8, 3.68, 7.75], [7.54, 7.67, 5.92], [3.48, 4.44, 9.39], [2.69, 0.28, 9.87], [8.0, 0.6, 5.86], [4.92, 1.73, 4.25], [4.02, 8.02, 8.8], [0.47, 9.58, 7.31], [3.32, 5.72, 2.34], [3.9, 9.31, 4.86]], "N": [[6.95, 7.45, 0.96], [10.23, 3.53, 0.34], [10.89, 6.08, 7.67], [5.68, 6.0, 9.74], [7.0, 3.78, 10.68], [3.78, 2.49, 7.8], [1.35, 0.84, 7.27], [8.56, 9.63, 4.48], [6.52, 3.85, 7.87], [0.81, 4.07, 9.11], [5.98, 1.16, 6.81], [6.1, 5.81, 5.93], [8.5, 5.54, 9.13], [10.97, 9.7, 2.7], [1.03, 8.84, 0.68], [6.64, 3.24, 4.95], [6.36, 8.11, 3.6], [4.31, 3.64, 0.47], [9.87, 10.36, 8.98], [1.83, 2.44, 5.39], [1.62, 4.98, 3.98], [10.29, 6.38, 4.4], [1.7, 3.41, 0.64], [3.24, 3.08, 2.95], [7.64, 5.62, 3.37], [1.87, 9.14, 9.21], [5.64, 5.61, 1.64], [7.58, 10.11, 1.83], [10.75, 6.93, 10.02], [0.51, 1.38, 10.02], [6.09, 1.43, 9.34], [10.93, 10.9, 5.22], [9.39, 8.24, 0.82], [2.14, 6.49, 9.79], [0.41, 2.74, 3.02], [7.3, 10.09, 7.66], [9.02, 3.69, 3.54], [9.25, 0.88, 3.14], [8.87, 1.9, 9.31], [8.56, 4.96, 6.06]], "O": [[3.26, 1.12, 0.86], [5.1, 8.05, 6.53], [9.81, 10.98, 0.56], [4.64, 10.31, 8.6], [2.13, 8.44, 6.16], [8.93, 8.09, 8.09], [6.17, 10.78, 4.14], [3.8, 6.65, 4.66], [1.38, 7.33, 2.95], [3.59, 0.51, 5.72], [2.77, 9.5, 2.91], [6.44, 3.18, 2.29], [7.54, 9.33, 10.19], [10.22, 2.25, 5.46], [3.65, 5.96, 7.25], [7.71, 1.44, 0.66], [0.09, 5.34, 1.9], [4.2, 7.55, 0.3]], "Si": [[8.54, 0.44, 1.59], [6.92, 4.41, 6.21], [5.53, 2.36, 7.92], [0.5, 3.01, 10.44], [10.0, 10.41, 3.91], [6.91, 4.89, 9.29], [6.01, 0.03, 8.17], [1.23, 7.96, 10.25], [2.79, 1.61, 6.68], [5.87, 3.98, 0.94], [7.45, 2.1, 10.22], [5.57, 6.73, 0.22], [9.63, 6.72, 8.68], [1.82, 3.27, 3.89], [0.44, 6.03, 3.34], [7.15, 9.63, 3.44], [8.41, 9.56, 8.8], [3.15, 2.66, 1.26], [9.99, 2.34, 3.73], [0.72, 5.76, 9.18], [0.27, 3.68, 1.58], [10.05, 0.74, 9.79], [7.86, 8.85, 0.66], [6.67, 6.79, 2.58], [0.56, 1.26, 5.8], [9.07, 5.25, 4.45], [7.31, 3.87, 3.5], [1.4, 8.91, 2.38], [4.65, 6.51, 6.05], [10.51, 9.42, 1.06]]}}, "density": {"method": "The volume that VASP's r²SCAN+rVV10 gave after the learned potential's quench.", "known_error": "It was 4% from the measured density (root mean square) in 45 oxide glasses and dense films.", "g_per_cm3": 4.11}, "thermal_conductivity": {"method": "Calculated by the harmonic theory of Allen and Feldman, in r²SCAN+rVV10 without spin, by our plane-wave PAW DFT code. That relaxed the cell's atoms again at its volume, to 0.003 eV/Å, and found its force constants by perturbation theory, at 500 eV and Γ. They were interpolated to 4×4×4 wavevectors, with the long-ranged forces of the Born charges. A mode's diffusivity sums its couplings to the others by the heat flux, and we gave that sum's delta function a Gaussian's standard deviation of 1.5 meV, which is four spacings of the lower half of the modes. The modes have Bose–Einstein statistics, and the structure is frozen at every temperature. Anharmonicity, the long free paths of sound waves, any electrons' heat and a film's interfaces are left out.", "known_error": "It usually reads low, and it failed its check on films. For about 55 bulk oxide glasses at room temperature, it gave a median 0.8 of the measured value, and 0.65 to 1.1 for eight in ten. About a quarter of those were measured as diffusivities, which we multiplied by our own heat capacities. For 19 oxide and nitride films the median was 0.8 too, but that range was 0.5 to 1.6, and it predicted the changes between one laboratory's films no better than assuming none. In–Zn and In–Ga–Zn oxides read 0.45 to 0.75, and no oxide of Hf or Zr could be checked. Other temperatures are nearly unchecked, and the cold values can be much lower still, as Si₃N₄'s was at 100 K.", "at_300_k_w_per_m_k": 0.737, "along_x_y_and_z_at_300_k_w_per_m_k": [0.733, 0.819, 0.66], "by_temperature_w_per_m_k": {"100 K": 0.323, "150 K": 0.47, "200 K": 0.584, "250 K": 0.671, "300 K": 0.737, "400 K": 0.827, "500 K": 0.881, "600 K": 0.915}}, "dielectric_response": {"method": "Perturbation theory in r²SCAN+rVV10 by our DFT code, on a shifted 2×2×2 mesh, with the ions' part from the harmonic modes at Γ. One soft mode can dominate that part in a cell.", "known_error": "These weren't themselves checked against measurements. In 356 oxide cells both constants were a median 2% above those of a method in VASP, whose static constant erred by about 25% against measured oxides. That one was 1.6 to 1.8 times too high for five of nine films with much La or Zr, and only 0.4 to 0.6 of the four highest measured constants, those of Nb₂O₅, SrTa₂O₆, LaLuO₃ and a bismuth borate.", "electronic_dielectric_constant": 4.12, "static_dielectric_constant": 14.3, "mean_born_charges_e": {"La": 4.02, "N": -2.55, "O": -2.22, "Si": 3.13}}, "run_times": ["r²SCAN+rVV10 relaxation, perturbation theory with a field and Allen–Feldman sums in our DFT code (100 atoms): 468 s on 16 vCPUs (AMD EPYC)."]}